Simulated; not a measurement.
{"material": "Sb on InGaP₂(110)", "family": "semiconductors under one contact", "design": {"semiconductor": "InGaP2", "face": "(110)", "contact": "Sb"}, "name": "Sb on InGaP₂(110)", "semiconductor": "InGaP2", "semiconductor_face": "(110)", "contact": "Sb", "contact_structure": "arsenic type", "contact_space_group": "R-3m", "spin": "none, so any magnetic order is left out", "terminating_element": null, "segregated_element": null, "method": "Periodic cells of alternating semiconductor and contact, each with two interfaces and its own orientation of the contact, which takes the strain. The learned potential PET-MAD chose each cell's endings and arrangement. Our DFT code then relaxed all but the semiconductor's middle in r²SCAN (PAW, 480 eV). A barrier joins r²SCAN's Fermi level to the bulk's HSE06 band edges through the electrostatic potential in that middle, with spin–orbit coupling in the valence edge. It and the interface energy are means of the cell's two interfaces. The interface energy is against the bulk semiconductor and the strained contact, whose strain energy is the learned potential's, at the chemical potentials given, which are in the middle of any range that is left free, and against the pure element for any added atoms. That with no reservoir has each cell at the potentials that favour it least, of those that the two crystals allow with the difference between the two mixed elements held as given. A relaxation has settled once its forces are under 0.12 eV/Å and the next step promises under 0.03 eV, or once they are under 0.35 eV/Å and two steps have gained under 0.03 eV.", "check_against_measurements": {"summary": "The calculated electron barriers were compared with 84 published values, for cleanly laid metals and a few silicides on 16 semiconductors, and their difference between two semiconductors under one contact was 0.42 eV off (root mean square), or 0.38 eV without two partly finished cases. Diamond, SiC, GaN and ZnO were then set aside, as their barriers had been 0.6 to 1.2 eV off in separate checks of changing the contact, and on the other eleven it was 0.30 eV off, against 0.58 eV for predicting none, with barriers that were 0.16 eV too low on average, and nearly 0.4 eV on ZnS, ZnTe and CdTe. The difference between two contacts on one III–V crystal was worse than predicting none, and so was that between two nitrides or other such compounds on Si or Ge. On Ge, counting a later comparison, six of the seven contacts that were calculated under 0.35 eV measure 0.49 to 0.60. The ordered alloys, InAs, GaSb, AlSb, AlP, BP, BAs, BeTe, CdSe, the polar faces of CdS, compound contacts on any of these but Si and Ge, hole barriers, interface energies and the effect of changing the face are unchecked.", "properties": {"electron barrier": {"bar": "missed, with an error in a change of 0.42 eV, against a bar of 0.40 and 1.50 for predicting no change, once two partly finished cases are counted", "least_change_taken_as_resolved": "0.45 eV"}}, "failed": {"a barrier's change between two contacts on one III–V crystal": "an error in a change of 0.22 eV, against a bar of 0.40 and 0.17 for predicting no change", "a barrier's change between two nitrides or other such compounds on Si or Ge": "an error in a change of 0.36 eV, against a bar of 0.40 and 0.26 for predicting no change"}}, "notes": ["every interface is clean and at 0 K; the search lets the outer 3 to 4 Å of each crystal mix, which for a reactive metal can take up most or all of the contact, as that may be only 11 Å thick", "the search is short and can miss the lowest arrangement, and the barriers have no image lowering or band bending", "the k-mesh is shifted to leave out the zone's centre, so states at a band's very edge aren't sampled; a negative barrier means that the Fermi level lies in the band, and its size is rough", "VASP supplied the band edges' small steps from the k-mesh to the true extrema, and the spin–orbit shift", "the two mixed elements' chemical potentials differ as the energies of formation of InP and GaP do, or as nearly as the contact allows", "InGaP₂ is an ordered crystal, which stands for the alloy with equal parts"], "caution": "Some of these results are doubtful; see the notes after them.", "electron_barrier_eV": 0.84, "hole_barrier_eV": 0.89, "hse06_band_gap_eV": 1.73, "interface_energy_J_per_m2": 0.59, "interface_energy_with_no_reservoir_J_per_m2": 0.6, "values_are": "means over the cells", "cells_without_a_result": 0, "barrier_standard_error_eV": 0.07, "barrier_standard_error_is": "from the difference between a cell's two interfaces", "chemical_potentials_against_the_elements_eV": {"In": -0.35, "Ga": -0.64, "P": -0.35, "Sb": 0.0}, "cells": [{"contact_face": "(10-11)", "contact_strains_percent": [5.3, -1.5], "area_angstrom2": 91.5, "formula": "Ga24In28P52Sb38", "electron_barrier_eV": 0.82, "hole_barrier_eV": 0.91, "interface_energy_J_per_m2": 0.58, "k_mesh": [4, 2, 1], "largest_force_eV_per_angstrom": 0.089, "relaxation_settled": true, "thickest_mixed_layer_angstrom": 0.0, "contact_atoms": 38, "contact_atoms_over_3.6_angstrom_from_the_semiconductors": 23, "structure_from_the_learned_potential": {"lattice_angstrom": [[-8.004, 0.0, 0.0], [-4.002, -11.427, 0.0], [-0.834, 4.999, 40.798]], "species": ["Sb", "Sb", "Sb", "Sb", "Sb", "Sb", "Sb", "Sb", "Sb", "Sb", "In", "In", "In", "In", "P", "P", "P", "P", "P", "P", "P", "P", "Ga", "Ga", "Ga", "Ga", "In", "In", "In", "In", "P", "P", "P", "P", "Ga", "P", "Ga", "P", "Ga", "P", "Ga", "P", "P", "In", "P", "In", "P", "In", "P", "In", "Ga", "P", "Ga", "P", "Ga", "P", "Ga", "P", "P", "In", "P", "In", "P", "In", "P", "In", "Ga", "P", "Ga", "P", "Ga", "P", "Ga", "P", "P", "In", "P", "In", "P", "In", "P", "In", "Ga", "P", "Ga", "P", "Ga", "P", "Ga", "P", "P", "P", "P", "P", "In", "In", "In", "In", "Ga", "Ga", "Ga", "Ga", "P", "P", "P", "P", "P", "P", "P", "P", "In", "In", "In", "In", "Sb", "Sb", "Sb", "Sb", "Sb", "Sb", "Sb", "Sb", "Sb", "Sb", "Sb", "Sb", "Sb", "Sb", "Sb", "Sb", "Sb", "Sb", "Sb", "Sb", "Sb", "Sb", "Sb", "Sb", "Sb", "Sb", "Sb", "Sb"], "cartesian_positions_angstrom": [[-3.833, -7.16, -15.871], [-3.98, -2.178, -15.914], [-1.32, -2.773, -15.116], [-9.255, -8.188, -15.138], [-6.097, -9.911, -14.644], [-6.311, -4.324, -14.582], [-7.987, -0.357, -14.259], [-4.434, 0.011, -13.939], [-3.821, -5.357, -13.665], [-8.488, -5.868, -13.616], [-2.015, -2.998, -12.277], [-9.942, -8.699, -12.268], [-5.923, -8.714, -12.118], [-6.11, -2.918, -12.091], [-8.085, -1.33, -11.874], [-4.02, -1.442, -11.899], [-3.966, -7.119, -11.844], [-7.918, -7.249, -11.624], [-10.011, -10.143, -10.119], [-1.981, -4.426, -10.099], [-6.004, -10.151, -10.022], [-5.986, -4.421, -10.027], [-4.008, -0.032, -9.976], [-8.003, 0.003, -9.94], [-3.98, -5.732, -9.919], [-7.976, -5.713, -9.855], [-10.002, -8.611, -8.061], [-1.998, -2.882, -8.056], [-6.006, -8.584, -8.022], [-5.991, -2.866, -8.019], [-3.995, -1.317, -7.988], [-7.998, -1.328, -7.982], [-3.992, -7.048, -7.967], [-8.012, -7.048, -7.931], [-8.004, -5.714, -6.003], [-10.005, -10.119, -6.003], [-4.002, -5.714, -6.003], [-6.003, -10.119, -6.003], [-4.002, 0.0, -6.003], [-6.003, -4.406, -6.003], [0.0, 0.0, -6.003], [-2.001, -4.406, -6.003], [-8.004, -7.021, -4.002], [-10.005, -8.57, -4.002], [-4.002, -7.021, -4.002], [-6.003, -8.57, -4.002], [-4.002, -1.308, -4.002], [-6.003, -2.857, -4.002], [-8.004, -1.308, -4.002], [-2.001, -2.857, -4.002], [-8.004, -5.714, -2.001], [-10.005, -10.119, -2.001], [-4.002, -5.714, -2.001], [-6.003, -10.119, -2.001], [-4.002, 0.0, -2.001], [-6.003, -4.406, -2.001], [0.0, 0.0, -2.001], [-2.001, -4.406, -2.001], [-8.004, -7.021, 0.0], [-10.005, -8.57, 0.0], [-4.002, -7.021, 0.0], [-6.003, -8.57, 0.0], [-4.002, -1.308, 0.0], [-6.003, -2.857, 0.0], [-8.004, -1.308, 0.0], [-2.001, -2.857, 0.0], [-8.004, -5.714, 2.001], [-10.005, -10.119, 2.001], [-4.002, -5.714, 2.001], [-6.003, -10.119, 2.001], [-4.002, 0.0, 2.001], [-6.003, -4.406, 2.001], [0.0, 0.0, 2.001], [-2.001, -4.406, 2.001], [-8.004, -7.021, 4.002], [-10.005, -8.57, 4.002], [-4.002, -7.021, 4.002], [-6.003, -8.57, 4.002], [-4.002, -1.308, 4.002], [-6.003, -2.857, 4.002], [-8.004, -1.308, 4.002], [-2.001, -2.857, 4.002], [-8.004, -5.714, 6.003], [-10.005, -10.119, 6.003], [-4.002, -5.714, 6.003], [-6.003, -10.119, 6.003], [-4.002, 0.0, 6.003], [-6.003, -4.406, 6.003], [0.0, 0.0, 6.003], [-2.001, -4.406, 6.003], [-8.015, -7.044, 7.964], [-4.005, -1.331, 7.976], [-7.996, -1.328, 7.987], [-4.013, -7.01, 8.009], [-6.006, -8.558, 7.986], [-1.994, -2.876, 8.024], [-6.001, -2.885, 8.034], [-10.028, -8.585, 8.042], [-7.944, -5.762, 9.948], [-4.037, 0.027, 9.919], [-8.058, -0.005, 9.952], [-4.001, -5.717, 10.019], [-6.034, -10.122, 9.951], [-1.961, -4.482, 10.006], [-10.046, -10.126, 10.068], [-6.013, -4.388, 10.095], [-7.854, -7.158, 11.876], [-4.065, -1.423, 11.792], [-8.193, -1.187, 11.997], [-3.908, -7.095, 11.972], [-2.033, -2.961, 12.002], [-6.169, -2.81, 12.134], [-9.879, -8.688, 12.191], [-5.84, -8.785, 12.101], [-5.04, -10.932, 13.903], [-7.967, -6.112, 14.212], [-3.728, -0.691, 14.201], [-3.997, -6.126, 14.361], [-1.982, -4.139, 14.576], [-6.012, -4.126, 14.632], [-9.61, -9.975, 14.76], [-7.13, -8.933, 15.828], [-7.639, -11.12, 17.739], [-7.986, -2.152, 17.711], [-3.987, -4.447, 17.813], [-7.843, -6.934, 17.861], [-3.754, -9.061, 17.745], [-5.098, -11.247, 19.188], [-5.463, -2.361, 19.226], [-9.465, -4.179, 19.228], [-5.244, -6.968, 19.254], [-9.203, -9.108, 19.3], [-2.419, -2.273, 21.335], [-6.403, -4.224, 21.247], [-10.529, -6.862, 21.299], [-6.408, -8.903, 21.363], [-10.596, -11.301, 21.527], [-7.881, -2.206, 22.855], [-3.829, -4.494, 22.657], [-7.956, -6.826, 22.764], [-3.892, -8.95, 22.871], [-8.047, -11.41, 22.992]]}, "structure_relaxed_in_r2scan": {"lattice_angstrom": [[-8.004, 0.0, 0.0], [-4.002, -11.427, 0.0], [-0.876, 5.141, 40.881]], "species": ["Sb", "Sb", "Sb", "Sb", "Sb", "Sb", "Sb", "Sb", "Sb", "Sb", "In", "In", "In", "In", "P", "P", "P", "P", "P", "P", "P", "P", "Ga", "Ga", "Ga", "Ga", "In", "In", "In", "In", "P", "P", "P", "P", "Ga", "P", "Ga", "P", "Ga", "P", "Ga", "P", "P", "In", "P", "In", "P", "In", "P", "In", "Ga", "P", "Ga", "P", "Ga", "P", "Ga", "P", "P", "In", "P", "In", "P", "In", "P", "In", "Ga", "P", "Ga", "P", "Ga", "P", "Ga", "P", "P", "In", "P", "In", "P", "In", "P", "In", "Ga", "P", "Ga", "P", "Ga", "P", "Ga", "P", "P", "P", "P", "P", "In", "In", "In", "In", "Ga", "Ga", "Ga", "Ga", "P", "P", "P", "P", "P", "P", "P", "P", "In", "In", "In", "In", "Sb", "Sb", "Sb", "Sb", "Sb", "Sb", "Sb", "Sb", "Sb", "Sb", "Sb", "Sb", "Sb", "Sb", "Sb", "Sb", "Sb", "Sb", "Sb", "Sb", "Sb", "Sb", "Sb", "Sb", "Sb", "Sb", "Sb", "Sb"], "cartesian_positions_angstrom": [[-3.85, -7.211, -15.921], [-4.004, -2.075, -15.937], [-1.385, -2.785, -15.1], [-9.316, -8.268, -15.106], [-6.034, -9.947, -14.638], [-6.261, -4.33, -14.552], [-7.945, -0.405, -14.262], [-4.431, 0.002, -13.962], [-3.781, -5.417, -13.705], [-8.503, -5.862, -13.713], [-2.018, -2.966, -12.268], [-9.998, -8.656, -12.243], [-5.95, -8.71, -12.12], [-6.119, -2.944, -12.063], [-8.075, -1.342, -11.866], [-4.04, -1.449, -11.91], [-4.003, -7.11, -11.835], [-7.951, -7.221, -11.686], [-10.012, -10.129, -10.117], [-1.986, -4.415, -10.107], [-6.007, -10.154, -10.028], [-5.993, -4.428, -10.002], [-4.019, -0.033, -9.99], [-7.997, 0.008, -9.943], [-3.982, -5.726, -9.917], [-7.99, -5.721, -9.882], [-10.001, -8.605, -8.058], [-1.998, -2.878, -8.059], [-6.007, -8.588, -8.028], [-5.994, -2.859, -8.012], [-3.996, -1.315, -7.991], [-8.0, -1.323, -7.981], [-3.995, -7.05, -7.964], [-8.01, -7.048, -7.94], [-8.004, -5.714, -6.003], [-10.005, -10.119, -6.003], [-4.002, -5.714, -6.003], [-6.003, -10.119, -6.003], [-4.002, 0.0, -6.003], [-6.003, -4.406, -6.003], [0.0, 0.0, -6.003], [-2.001, -4.406, -6.003], [-8.004, -7.021, -4.002], [-10.005, -8.57, -4.002], [-4.002, -7.021, -4.002], [-6.003, -8.57, -4.002], [-4.002, -1.308, -4.002], [-6.003, -2.857, -4.002], [-8.004, -1.308, -4.002], [-2.001, -2.857, -4.002], [-8.004, -5.714, -2.001], [-10.005, -10.119, -2.001], [-4.002, -5.714, -2.001], [-6.003, -10.119, -2.001], [-4.002, 0.0, -2.001], [-6.003, -4.406, -2.001], [0.0, 0.0, -2.001], [-2.001, -4.406, -2.001], [-8.004, -7.021, 0.0], [-10.005, -8.57, 0.0], [-4.002, -7.021, 0.0], [-6.003, -8.57, 0.0], [-4.002, -1.308, 0.0], [-6.003, -2.857, 0.0], [-8.004, -1.308, 0.0], [-2.001, -2.857, 0.0], [-8.004, -5.714, 2.001], [-10.005, -10.119, 2.001], [-4.002, -5.714, 2.001], [-6.003, -10.119, 2.001], [-4.002, 0.0, 2.001], [-6.003, -4.406, 2.001], [0.0, 0.0, 2.001], [-2.001, -4.406, 2.001], [-8.004, -7.021, 4.002], [-10.005, -8.57, 4.002], [-4.002, -7.021, 4.002], [-6.003, -8.57, 4.002], [-4.002, -1.308, 4.002], [-6.003, -2.857, 4.002], [-8.004, -1.308, 4.002], [-2.001, -2.857, 4.002], [-8.004, -5.714, 6.003], [-10.005, -10.119, 6.003], [-4.002, -5.714, 6.003], [-6.003, -10.119, 6.003], [-4.002, 0.0, 6.003], [-6.003, -4.406, 6.003], [0.0, 0.0, 6.003], [-2.001, -4.406, 6.003], [-8.011, -7.039, 7.974], [-4.003, -1.325, 7.982], [-7.995, -1.326, 7.986], [-4.007, -7.008, 8.011], [-6.0, -8.552, 7.984], [-1.992, -2.873, 8.025], [-5.998, -2.88, 8.034], [-10.022, -8.584, 8.046], [-7.938, -5.764, 9.969], [-4.028, 0.033, 9.935], [-8.053, -0.012, 9.963], [-4.001, -5.711, 10.025], [-6.024, -10.112, 9.956], [-1.956, -4.483, 10.001], [-10.04, -10.118, 10.076], [-6.01, -4.38, 10.089], [-7.84, -7.143, 11.918], [-4.045, -1.427, 11.807], [-8.17, -1.202, 12.008], [-3.913, -7.084, 11.985], [-2.014, -2.961, 11.994], [-6.147, -2.821, 12.146], [-9.873, -8.66, 12.189], [-5.834, -8.791, 12.118], [-5.013, -10.921, 13.896], [-7.975, -6.093, 14.266], [-3.704, -0.667, 14.193], [-3.995, -6.105, 14.36], [-1.989, -4.112, 14.577], [-6.01, -4.104, 14.655], [-9.586, -9.964, 14.743], [-7.065, -9.008, 15.808], [-7.638, -11.113, 17.757], [-8.083, -2.185, 17.688], [-4.091, -4.547, 17.843], [-7.835, -6.943, 17.756], [-3.739, -9.08, 17.732], [-5.088, -11.237, 19.185], [-5.526, -2.387, 19.157], [-9.513, -4.272, 19.16], [-5.271, -7.051, 19.262], [-9.171, -9.063, 19.272], [-2.416, -2.346, 21.299], [-6.402, -4.172, 21.262], [-10.513, -6.843, 21.331], [-6.469, -8.849, 21.518], [-10.605, -11.294, 21.598], [-7.893, -2.202, 22.88], [-3.831, -4.502, 22.704], [-7.948, -6.667, 22.786], [-3.867, -8.907, 22.949], [-7.978, -11.563, 22.889]]}}, {"contact_face": "(10-11)", "contact_strains_percent": [6.8, 1.2], "area_angstrom2": 114.3, "formula": "Ga30In35P65Sb46", "electron_barrier_eV": 0.92, "hole_barrier_eV": 0.81, "interface_energy_J_per_m2": 0.69, "rough_electron_barriers_at_the_semiconductors_upper_and_lower_faces_from_the_field_in_its_middle_eV": [0.65, 1.19], "k_mesh": [4, 2, 1], "largest_force_eV_per_angstrom": 0.077, "relaxation_settled": true, "thickest_mixed_layer_angstrom": 0.0, "contact_atoms": 46, "contact_atoms_over_3.6_angstrom_from_the_semiconductors": 30, "structure_from_the_learned_potential": {"lattice_angstrom": [[-8.004, 5.714, 0.0], [-4.002, -11.427, 0.0], [-1.406, 6.588, 40.043]], "species": ["Sb", "Sb", "Sb", "Sb", "Sb", "Sb", "Sb", "Sb", "Sb", "Sb", "Sb", "In", "In", "In", "In", "In", "P", "P", "P", "P", "P", "P", "P", "P", "P", "Ga", "P", "Ga", "Ga", "Ga", "Ga", "In", "In", "In", "In", "In", "P", "P", "P", "P", "P", "Ga", "P", "Ga", "P", "Ga", "P", "Ga", "P", "Ga", "P", "P", "In", "P", "In", "P", "In", "P", "In", "P", "In", "Ga", "P", "Ga", "P", "Ga", "P", "Ga", "P", "Ga", "P", "P", "In", "P", "In", "P", "In", "P", "In", "P", "In", "Ga", "P", "Ga", "P", "Ga", "P", "Ga", "P", "Ga", "P", "P", "In", "P", "In", "P", "In", "P", "In", "P", "In", "Ga", "P", "Ga", "P", "Ga", "P", "Ga", "P", "Ga", "P", "P", "P", "P", "P", "P", "In", "In", "In", "In", "In", "Ga", "Ga", "Ga", "Ga", "P", "Ga", "P", "P", "P", "P", "P", "P", "P", "P", "P", "In", "In", "In", "In", "In", "Sb", "Sb", "Sb", "Sb", "Sb", "Sb", "Sb", "Sb", "Sb", "Sb", "Sb", "Sb", "Sb", "Sb", "Sb", "Sb", "Sb", "Sb", "Sb", "Sb", "Sb", "Sb", "Sb", "Sb", "Sb", "Sb", "Sb", "Sb", "Sb", "Sb", "Sb", "Sb", "Sb", "Sb", "Sb"], "cartesian_positions_angstrom": [[-7.469, -2.451, -15.901], [-6.467, 2.992, -15.896], [-2.772, -3.339, -14.806], [-2.463, 2.174, -14.854], [-6.052, -4.422, -14.418], [-10.315, -4.126, -14.604], [-3.013, -6.195, -14.354], [-8.667, 5.602, -14.672], [-8.325, -6.172, -14.248], [-5.123, 1.005, -14.164], [-8.078, -0.324, -13.924], [-2.007, -2.674, -12.056], [-5.989, -8.481, -12.16], [-5.999, 2.765, -12.045], [-5.841, -2.888, -12.017], [-10.108, -3.064, -11.984], [-3.906, -6.952, -11.99], [-7.931, 4.433, -12.043], [-8.054, -7.007, -11.832], [-4.035, -1.137, -12.097], [-8.015, -1.588, -11.749], [-1.976, -4.374, -10.108], [-1.982, 1.316, -10.137], [-5.959, -4.411, -9.994], [-10.035, -4.469, -9.924], [-3.951, -5.676, -9.976], [-6.017, 1.273, -9.99], [-8.017, 5.626, -10.011], [-7.99, -5.667, -9.912], [-4.01, -0.034, -10.038], [-8.013, -0.008, -9.95], [-2.002, -2.88, -8.037], [-5.988, -8.617, -8.071], [-5.974, -2.84, -8.008], [-10.013, -2.845, -7.993], [-6.018, 2.854, -8.019], [-4.004, -7.02, -8.001], [-8.022, 4.395, -7.972], [-7.99, -7.051, -7.976], [-3.976, -1.293, -7.998], [-8.004, -1.318, -7.968], [-8.004, -5.714, -6.003], [-6.003, 1.308, -6.003], [-8.004, 0.0, -6.003], [-10.005, -4.406, -6.003], [-4.002, -5.714, -6.003], [-2.001, 1.308, -6.003], [-4.002, 0.0, -6.003], [-6.003, -4.406, -6.003], [0.0, 0.0, -6.003], [-2.001, -4.406, -6.003], [-8.004, -7.021, -4.002], [-6.003, 2.857, -4.002], [-8.004, -1.308, -4.002], [-10.005, -2.857, -4.002], [-4.002, -7.021, -4.002], [-6.003, -8.57, -4.002], [-4.002, -1.308, -4.002], [-6.003, -2.857, -4.002], [-8.004, 4.406, -4.002], [-2.001, -2.857, -4.002], [-8.004, -5.714, -2.001], [-6.003, 1.308, -2.001], [-8.004, 0.0, -2.001], [-10.005, -4.406, -2.001], [-4.002, -5.714, -2.001], [-2.001, 1.308, -2.001], [-4.002, 0.0, -2.001], [-6.003, -4.406, -2.001], [0.0, 0.0, -2.001], [-2.001, -4.406, -2.001], [-8.004, -7.021, 0.0], [-6.003, 2.857, 0.0], [-8.004, -1.308, 0.0], [-10.005, -2.857, 0.0], [-4.002, -7.021, 0.0], [-6.003, -8.57, 0.0], [-4.002, -1.308, 0.0], [-6.003, -2.857, 0.0], [-8.004, 4.406, 0.0], [-2.001, -2.857, 0.0], [-8.004, -5.714, 2.001], [-6.003, 1.308, 2.001], [-8.004, 0.0, 2.001], [-10.005, -4.406, 2.001], [-4.002, -5.714, 2.001], [-2.001, 1.308, 2.001], [-4.002, 0.0, 2.001], [-6.003, -4.406, 2.001], [0.0, 0.0, 2.001], [-2.001, -4.406, 2.001], [-8.004, -7.021, 4.002], [-6.003, 2.857, 4.002], [-8.004, -1.308, 4.002], [-10.005, -2.857, 4.002], [-4.002, -7.021, 4.002], [-6.003, -8.57, 4.002], [-4.002, -1.308, 4.002], [-6.003, -2.857, 4.002], [-8.004, 4.406, 4.002], [-2.001, -2.857, 4.002], [-8.004, -5.714, 6.003], [-6.003, 1.308, 6.003], [-8.004, 0.0, 6.003], [-10.005, -4.406, 6.003], [-4.002, -5.714, 6.003], [-2.001, 1.308, 6.003], [-4.002, 0.0, 6.003], [-6.003, -4.406, 6.003], [0.0, 0.0, 6.003], [-2.001, -4.406, 6.003], [-3.997, -7.05, 7.961], [-3.978, -1.324, 7.963], [-8.039, -1.35, 7.971], [-8.019, -7.039, 7.991], [-7.991, 4.433, 8.018], [-1.956, -2.845, 7.986], [-6.022, 2.844, 8.018], [-6.016, -2.835, 7.992], [-6.007, -8.587, 8.043], [-10.022, -2.925, 8.07], [-4.007, -5.63, 9.832], [-8.009, -0.105, 9.975], [-3.971, 0.019, 9.902], [-8.023, -5.764, 9.991], [-1.95, -4.422, 9.963], [-8.029, 5.707, 10.039], [-6.024, 1.206, 9.968], [-6.045, -4.409, 9.972], [-1.979, 1.35, 10.124], [-10.027, -4.428, 10.159], [-4.002, -6.744, 11.859], [-4.045, -1.347, 11.822], [-7.983, -1.519, 11.975], [-8.027, -7.219, 11.907], [-8.036, 4.224, 11.966], [-6.045, 2.625, 12.037], [-2.106, -3.016, 12.077], [-10.154, -2.849, 12.215], [-5.962, -3.058, 12.14], [-5.844, -8.61, 12.287], [-3.97, -4.803, 13.525], [-3.592, 0.349, 13.65], [-8.61, -5.687, 13.861], [-8.21, -0.362, 14.277], [-3.894, -9.258, 14.34], [-7.451, 5.075, 14.325], [-6.031, 1.442, 14.631], [-7.124, -2.744, 15.642], [-7.389, -7.578, 15.665], [-3.08, -1.561, 15.728], [-3.304, -6.083, 16.076], [-5.89, -5.775, 17.364], [-9.466, -2.844, 17.371], [-5.474, 3.746, 17.609], [-5.446, -1.065, 17.326], [-1.757, 0.462, 17.26], [-9.269, 1.567, 17.052], [-8.405, -0.562, 18.868], [-4.738, -3.129, 19.211], [-5.447, -7.924, 19.308], [-8.885, 3.996, 18.998], [-8.779, -5.218, 19.139], [-3.806, 1.741, 18.997], [-7.119, -6.878, 21.424], [-11.243, -5.135, 20.655], [-7.12, 1.8, 21.186], [-6.936, -2.638, 21.073], [-2.96, -1.708, 20.965], [-2.786, -6.213, 20.414], [-10.058, -2.703, 22.079], [-5.483, -4.748, 22.435], [-2.21, 2.419, 23.267], [-1.838, -4.112, 22.213], [-6.35, 4.34, 22.643], [-6.445, -0.449, 22.949]]}, "structure_relaxed_in_r2scan": {"lattice_angstrom": [[-8.004, 5.714, 0.0], [-4.002, -11.427, 0.0], [-1.402, 6.472, 40.052]], "species": ["Sb", "Sb", "Sb", "Sb", "Sb", "Sb", "Sb", "Sb", "Sb", "Sb", "Sb", "In", "In", "In", "In", "In", "P", "P", "P", "P", "P", "P", "P", "P", "P", "Ga", "P", "Ga", "Ga", "Ga", "Ga", "In", "In", "In", "In", "In", "P", "P", "P", "P", "P", "Ga", "P", "Ga", "P", "Ga", "P", "Ga", "P", "Ga", "P", "P", "In", "P", "In", "P", "In", "P", "In", "P", "In", "Ga", "P", "Ga", "P", "Ga", "P", "Ga", "P", "Ga", "P", "P", "In", "P", "In", "P", "In", "P", "In", "P", "In", "Ga", "P", "Ga", "P", "Ga", "P", "Ga", "P", "Ga", "P", "P", "In", "P", "In", "P", "In", "P", "In", "P", "In", "Ga", "P", "Ga", "P", "Ga", "P", "Ga", "P", "Ga", "P", "P", "P", "P", "P", "P", "In", "In", "In", "In", "In", "Ga", "Ga", "Ga", "Ga", "P", "Ga", "P", "P", "P", "P", "P", "P", "P", "P", "P", "In", "In", "In", "In", "In", "Sb", "Sb", "Sb", "Sb", "Sb", "Sb", "Sb", "Sb", "Sb", "Sb", "Sb", "Sb", "Sb", "Sb", "Sb", "Sb", "Sb", "Sb", "Sb", "Sb", "Sb", "Sb", "Sb", "Sb", "Sb", "Sb", "Sb", "Sb", "Sb", "Sb", "Sb", "Sb", "Sb", "Sb", "Sb"], "cartesian_positions_angstrom": [[-7.456, -2.434, -15.88], [-6.514, 3.003, -15.87], [-2.77, -3.449, -14.822], [-2.463, 2.098, -14.834], [-6.041, -4.406, -14.413], [-10.286, -4.137, -14.571], [-3.062, -6.284, -14.387], [-8.578, 5.581, -14.591], [-8.296, -6.185, -14.214], [-5.183, 0.99, -14.167], [-8.103, -0.284, -13.955], [-2.021, -2.689, -12.074], [-5.982, -8.48, -12.171], [-5.976, 2.746, -12.028], [-5.851, -2.867, -12.007], [-10.098, -3.055, -11.963], [-3.906, -6.957, -12.001], [-7.927, 4.405, -12.056], [-8.05, -7.019, -11.818], [-4.027, -1.138, -12.091], [-8.024, -1.556, -11.793], [-1.98, -4.368, -10.108], [-1.981, 1.319, -10.144], [-5.969, -4.408, -9.992], [-10.039, -4.475, -9.916], [-3.954, -5.671, -9.979], [-6.018, 1.268, -9.977], [-8.024, 5.634, -10.023], [-7.991, -5.668, -9.899], [-4.004, -0.037, -10.036], [-8.02, -0.006, -9.959], [-2.004, -2.877, -8.038], [-5.986, -8.616, -8.073], [-5.974, -2.838, -8.006], [-10.02, -2.844, -7.992], [-6.02, 2.859, -8.016], [-4.008, -7.017, -8.006], [-8.026, 4.397, -7.983], [-7.988, -7.051, -7.972], [-3.977, -1.29, -7.994], [-8.008, -1.32, -7.976], [-8.004, -5.714, -6.003], [-6.003, 1.308, -6.003], [-8.004, 0.0, -6.003], [-10.005, -4.406, -6.003], [-4.002, -5.714, -6.003], [-2.001, 1.308, -6.003], [-4.002, 0.0, -6.003], [-6.003, -4.406, -6.003], [0.0, 0.0, -6.003], [-2.001, -4.406, -6.003], [-8.004, -7.021, -4.002], [-6.003, 2.857, -4.002], [-8.004, -1.308, -4.002], [-10.005, -2.857, -4.002], [-4.002, -7.021, -4.002], [-6.003, -8.57, -4.002], [-4.002, -1.308, -4.002], [-6.003, -2.857, -4.002], [-8.004, 4.406, -4.002], [-2.001, -2.857, -4.002], [-8.004, -5.714, -2.001], [-6.003, 1.308, -2.001], [-8.004, 0.0, -2.001], [-10.005, -4.406, -2.001], [-4.002, -5.714, -2.001], [-2.001, 1.308, -2.001], [-4.002, 0.0, -2.001], [-6.003, -4.406, -2.001], [0.0, 0.0, -2.001], [-2.001, -4.406, -2.001], [-8.004, -7.021, 0.0], [-6.003, 2.857, 0.0], [-8.004, -1.308, 0.0], [-10.005, -2.857, 0.0], [-4.002, -7.021, 0.0], [-6.003, -8.57, 0.0], [-4.002, -1.308, 0.0], [-6.003, -2.857, 0.0], [-8.004, 4.406, 0.0], [-2.001, -2.857, 0.0], [-8.004, -5.714, 2.001], [-6.003, 1.308, 2.001], [-8.004, 0.0, 2.001], [-10.005, -4.406, 2.001], [-4.002, -5.714, 2.001], [-2.001, 1.308, 2.001], [-4.002, 0.0, 2.001], [-6.003, -4.406, 2.001], [0.0, 0.0, 2.001], [-2.001, -4.406, 2.001], [-8.004, -7.021, 4.002], [-6.003, 2.857, 4.002], [-8.004, -1.308, 4.002], [-10.005, -2.857, 4.002], [-4.002, -7.021, 4.002], [-6.003, -8.57, 4.002], [-4.002, -1.308, 4.002], [-6.003, -2.857, 4.002], [-8.004, 4.406, 4.002], [-2.001, -2.857, 4.002], [-8.004, -5.714, 6.003], [-6.003, 1.308, 6.003], [-8.004, 0.0, 6.003], [-10.005, -4.406, 6.003], [-4.002, -5.714, 6.003], [-2.001, 1.308, 6.003], [-4.002, 0.0, 6.003], [-6.003, -4.406, 6.003], [0.0, 0.0, 6.003], [-2.001, -4.406, 6.003], [-3.995, -7.054, 7.96], [-3.978, -1.327, 7.966], [-8.042, -1.347, 7.975], [-8.018, -7.042, 7.993], [-7.993, 4.437, 8.023], [-1.953, -2.846, 7.988], [-6.026, 2.846, 8.014], [-6.019, -2.835, 7.993], [-6.005, -8.59, 8.043], [-10.02, -2.93, 8.067], [-4.002, -5.64, 9.836], [-8.008, -0.104, 9.979], [-3.964, 0.016, 9.905], [-8.024, -5.766, 9.992], [-1.948, -4.419, 9.97], [-8.028, 5.71, 10.045], [-6.019, 1.209, 9.96], [-6.042, -4.418, 9.964], [-1.981, 1.36, 10.128], [-10.028, -4.423, 10.157], [-4.001, -6.741, 11.87], [-4.037, -1.349, 11.819], [-7.976, -1.515, 11.967], [-8.012, -7.202, 11.92], [-8.022, 4.241, 11.991], [-6.032, 2.641, 12.014], [-2.096, -3.006, 12.08], [-10.146, -2.845, 12.218], [-5.943, -3.049, 12.102], [-5.835, -8.622, 12.31], [-3.964, -4.784, 13.494], [-3.613, 0.318, 13.667], [-8.597, -5.649, 13.848], [-8.217, -0.306, 14.237], [-3.874, -9.264, 14.358], [-7.425, 5.067, 14.338], [-6.028, 1.498, 14.611], [-7.12, -2.622, 15.66], [-7.363, -7.511, 15.672], [-3.15, -1.565, 15.789], [-3.309, -6.094, 16.038], [-5.854, -5.754, 17.398], [-9.493, -2.925, 17.312], [-5.428, 3.749, 17.625], [-5.473, -0.961, 17.379], [-1.756, 0.458, 17.259], [-9.289, 1.519, 17.053], [-8.517, -0.645, 18.861], [-4.758, -3.071, 19.226], [-5.402, -7.915, 19.32], [-8.887, 3.974, 18.976], [-8.76, -5.201, 19.158], [-3.753, 1.768, 19.001], [-7.098, -6.902, 21.442], [-11.24, -5.136, 20.675], [-7.085, 1.827, 21.186], [-6.938, -2.627, 21.089], [-2.93, -1.703, 20.955], [-2.844, -6.226, 20.487], [-10.088, -2.733, 22.115], [-5.51, -4.758, 22.467], [-2.218, 2.364, 23.201], [-1.81, -4.087, 22.235], [-6.349, 4.319, 22.691], [-6.546, -0.446, 23.011]]}}, {"contact_face": "(10-11)", "contact_strains_percent": [6.2, -2.3], "area_angstrom2": 91.5, "formula": "Ga24In29P52Sb38", "electron_barrier_eV": 0.73, "hole_barrier_eV": 1.0, "interface_energy_J_per_m2": 0.62, "k_mesh": [4, 2, 1], "largest_force_eV_per_angstrom": 0.119, "relaxation_settled": true, "thickest_mixed_layer_angstrom": 0.6, "contact_atoms": 38, "contact_atoms_over_3.6_angstrom_from_the_semiconductors": 23, "structure_from_the_learned_potential": {"lattice_angstrom": [[-8.004, 0.0, 0.0], [-4.002, -11.427, 0.0], [-0.206, 3.496, 40.32]], "species": ["Sb", "Sb", "Sb", "Sb", "Sb", "Sb", "Sb", "Sb", "In", "In", "In", "In", "P", "P", "P", "P", "P", "P", "P", "P", "Ga", "Ga", "Ga", "Ga", "In", "In", "In", "In", "P", "P", "P", "P", "Ga", "P", "Ga", "P", "Ga", "P", "Ga", "P", "P", "In", "P", "In", "P", "In", "P", "In", "Ga", "P", "Ga", "P", "Ga", "P", "Ga", "P", "P", "In", "P", "In", "P", "In", "P", "In", "Ga", "P", "Ga", "P", "Ga", "P", "Ga", "P", "P", "In", "P", "In", "P", "In", "P", "In", "Ga", "P", "Ga", "P", "Ga", "P", "Ga", "P", "P", "P", "P", "P", "In", "In", "In", "In", "Ga", "Ga", "Ga", "Ga", "P", "P", "P", "P", "P", "P", "P", "P", "In", "In", "In", "In", "Sb", "Sb", "Sb", "Sb", "In", "Sb", "Sb", "Sb", "Sb", "Sb", "Sb", "Sb", "Sb", "Sb", "Sb", "Sb", "Sb", "Sb", "Sb", "Sb", "Sb", "Sb", "Sb", "Sb", "Sb", "Sb", "Sb", "Sb", "Sb", "Sb", "Sb"], "cartesian_positions_angstrom": [[-5.797, -2.381, -15.497], [-5.998, -6.925, -15.231], [-1.863, -4.184, -14.879], [-10.149, -9.696, -14.64], [-4.149, -0.304, -14.313], [-4.624, -11.001, -13.937], [-4.283, -5.182, -13.699], [-7.704, -5.461, -13.443], [-5.692, -8.805, -12.203], [-6.147, -3.087, -12.186], [-2.042, -2.817, -12.232], [-9.897, -8.556, -12.107], [-8.044, -1.236, -12.03], [-4.174, -1.413, -11.972], [-3.894, -6.982, -11.895], [-7.772, -7.251, -11.706], [-1.94, -4.397, -10.127], [-10.039, -10.118, -10.077], [-6.014, -10.158, -10.041], [-5.992, -4.405, -9.98], [-4.044, -0.011, -10.015], [-8.025, -0.03, -9.97], [-3.964, -5.677, -9.927], [-7.949, -5.75, -9.857], [-1.986, -2.884, -8.055], [-6.003, -8.595, -8.034], [-10.021, -8.6, -8.03], [-5.986, -2.84, -7.995], [-3.982, -1.308, -8.014], [-7.997, -1.321, -7.988], [-4.002, -7.028, -7.987], [-8.014, -7.062, -7.928], [-8.004, -5.714, -6.003], [-10.005, -10.119, -6.003], [-4.002, -5.714, -6.003], [-6.003, -10.119, -6.003], [-4.002, 0.0, -6.003], [-6.003, -4.406, -6.003], [0.0, 0.0, -6.003], [-2.001, -4.406, -6.003], [-8.004, -7.021, -4.002], [-10.005, -8.57, -4.002], [-4.002, -7.021, -4.002], [-6.003, -8.57, -4.002], [-4.002, -1.308, -4.002], [-6.003, -2.857, -4.002], [-8.004, -1.308, -4.002], [-2.001, -2.857, -4.002], [-8.004, -5.714, -2.001], [-10.005, -10.119, -2.001], [-4.002, -5.714, -2.001], [-6.003, -10.119, -2.001], [-4.002, 0.0, -2.001], [-6.003, -4.406, -2.001], [0.0, 0.0, -2.001], [-2.001, -4.406, -2.001], [-8.004, -7.021, 0.0], [-10.005, -8.57, 0.0], [-4.002, -7.021, 0.0], [-6.003, -8.57, 0.0], [-4.002, -1.308, 0.0], [-6.003, -2.857, 0.0], [-8.004, -1.308, 0.0], [-2.001, -2.857, 0.0], [-8.004, -5.714, 2.001], [-10.005, -10.119, 2.001], [-4.002, -5.714, 2.001], [-6.003, -10.119, 2.001], [-4.002, 0.0, 2.001], [-6.003, -4.406, 2.001], [0.0, 0.0, 2.001], [-2.001, -4.406, 2.001], [-8.004, -7.021, 4.002], [-10.005, -8.57, 4.002], [-4.002, -7.021, 4.002], [-6.003, -8.57, 4.002], [-4.002, -1.308, 4.002], [-6.003, -2.857, 4.002], [-8.004, -1.308, 4.002], [-2.001, -2.857, 4.002], [-8.004, -5.714, 6.003], [-10.005, -10.119, 6.003], [-4.002, -5.714, 6.003], [-6.003, -10.119, 6.003], [-4.002, 0.0, 6.003], [-6.003, -4.406, 6.003], [0.0, 0.0, 6.003], [-2.001, -4.406, 6.003], [-8.024, -1.337, 7.962], [-3.991, -1.346, 7.977], [-4.011, -7.025, 7.981], [-8.0, -7.024, 7.984], [-10.002, -8.559, 7.983], [-6.012, -8.588, 8.041], [-6.014, -2.88, 8.043], [-2.0, -2.898, 8.044], [-4.005, -5.699, 9.938], [-8.045, -0.023, 9.914], [-3.966, -0.045, 9.947], [-8.025, -5.712, 9.951], [-10.002, -10.233, 9.885], [-6.026, -4.418, 10.094], [-1.994, -4.411, 10.107], [-6.014, -10.1, 10.104], [-3.997, -7.124, 11.818], [-3.986, -1.541, 11.821], [-8.095, -7.189, 11.832], [-8.041, -1.196, 11.916], [-10.069, -8.755, 11.874], [-6.138, -2.86, 12.132], [-6.033, -8.611, 12.23], [-1.873, -2.962, 12.254], [-3.395, -5.511, 13.693], [-3.664, -0.331, 13.998], [-8.616, -6.157, 14.103], [-10.013, -10.181, 14.295], [-0.439, -0.281, 14.391], [-6.422, -3.838, 14.798], [-5.85, -9.089, 15.038], [-1.114, -2.905, 15.227], [-4.752, -6.596, 16.039], [-8.636, -8.404, 16.024], [-4.99, -1.775, 16.18], [-3.548, -3.674, 17.874], [-7.552, -1.525, 18.071], [-7.443, -10.716, 18.094], [-3.285, -8.33, 18.002], [-7.399, -6.121, 18.045], [-6.011, -8.544, 19.473], [-9.946, -6.261, 19.515], [-6.094, -3.888, 19.43], [-2.225, -1.569, 19.463], [-10.178, -10.896, 19.578], [-8.829, -3.801, 21.646], [-4.812, -1.566, 21.57], [-4.586, -10.471, 21.444], [-8.763, -8.168, 21.446], [-4.897, -5.858, 21.544], [-3.308, -8.399, 22.942], [-7.461, -6.027, 23.022], [-3.476, -3.862, 23.084], [-7.375, -1.62, 23.034], [-7.697, -10.782, 23.095]]}, "structure_relaxed_in_r2scan": {"lattice_angstrom": [[-8.004, 0.0, 0.0], [-4.002, -11.427, 0.0], [-0.23, 3.511, 40.367]], "species": ["Sb", "Sb", "Sb", "Sb", "Sb", "Sb", "Sb", "Sb", "In", "In", "In", "In", "P", "P", "P", "P", "P", "P", "P", "P", "Ga", "Ga", "Ga", "Ga", "In", "In", "In", "In", "P", "P", "P", "P", "Ga", "P", "Ga", "P", "Ga", "P", "Ga", "P", "P", "In", "P", "In", "P", "In", "P", "In", "Ga", "P", "Ga", "P", "Ga", "P", "Ga", "P", "P", "In", "P", "In", "P", "In", "P", "In", "Ga", "P", "Ga", "P", "Ga", "P", "Ga", "P", "P", "In", "P", "In", "P", "In", "P", "In", "Ga", "P", "Ga", "P", "Ga", "P", "Ga", "P", "P", "P", "P", "P", "In", "In", "In", "In", "Ga", "Ga", "Ga", "Ga", "P", "P", "P", "P", "P", "P", "P", "P", "In", "In", "In", "In", "Sb", "Sb", "Sb", "Sb", "In", "Sb", "Sb", "Sb", "Sb", "Sb", "Sb", "Sb", "Sb", "Sb", "Sb", "Sb", "Sb", "Sb", "Sb", "Sb", "Sb", "Sb", "Sb", "Sb", "Sb", "Sb", "Sb", "Sb", "Sb", "Sb", "Sb"], "cartesian_positions_angstrom": [[-5.827, -2.345, -15.511], [-6.032, -6.907, -15.23], [-1.891, -4.158, -14.88], [-10.155, -9.704, -14.63], [-4.149, -0.31, -14.321], [-4.631, -11.039, -13.948], [-4.301, -5.201, -13.699], [-7.726, -5.453, -13.446], [-5.695, -8.832, -12.228], [-6.148, -3.096, -12.211], [-2.046, -2.826, -12.233], [-9.89, -8.55, -12.102], [-8.045, -1.252, -12.032], [-4.177, -1.416, -11.98], [-3.898, -6.994, -11.901], [-7.758, -7.254, -11.713], [-1.948, -4.398, -10.13], [-10.036, -10.121, -10.074], [-6.009, -10.156, -10.041], [-5.994, -4.393, -9.988], [-4.04, -0.015, -10.022], [-8.023, -0.038, -9.971], [-3.974, -5.682, -9.934], [-7.948, -5.749, -9.869], [-1.989, -2.887, -8.062], [-5.998, -8.594, -8.036], [-10.017, -8.604, -8.037], [-5.985, -2.841, -8.0], [-3.982, -1.308, -8.012], [-8.0, -1.325, -7.982], [-3.998, -7.031, -7.984], [-8.013, -7.063, -7.929], [-8.004, -5.714, -6.003], [-10.005, -10.119, -6.003], [-4.002, -5.714, -6.003], [-6.003, -10.119, -6.003], [-4.002, 0.0, -6.003], [-6.003, -4.406, -6.003], [0.0, 0.0, -6.003], [-2.001, -4.406, -6.003], [-8.004, -7.021, -4.002], [-10.005, -8.57, -4.002], [-4.002, -7.021, -4.002], [-6.003, -8.57, -4.002], [-4.002, -1.308, -4.002], [-6.003, -2.857, -4.002], [-8.004, -1.308, -4.002], [-2.001, -2.857, -4.002], [-8.004, -5.714, -2.001], [-10.005, -10.119, -2.001], [-4.002, -5.714, -2.001], [-6.003, -10.119, -2.001], [-4.002, 0.0, -2.001], [-6.003, -4.406, -2.001], [0.0, 0.0, -2.001], [-2.001, -4.406, -2.001], [-8.004, -7.021, 0.0], [-10.005, -8.57, 0.0], [-4.002, -7.021, 0.0], [-6.003, -8.57, 0.0], [-4.002, -1.308, 0.0], [-6.003, -2.857, 0.0], [-8.004, -1.308, 0.0], [-2.001, -2.857, 0.0], [-8.004, -5.714, 2.001], [-10.005, -10.119, 2.001], [-4.002, -5.714, 2.001], [-6.003, -10.119, 2.001], [-4.002, 0.0, 2.001], [-6.003, -4.406, 2.001], [0.0, 0.0, 2.001], [-2.001, -4.406, 2.001], [-8.004, -7.021, 4.002], [-10.005, -8.57, 4.002], [-4.002, -7.021, 4.002], [-6.003, -8.57, 4.002], [-4.002, -1.308, 4.002], [-6.003, -2.857, 4.002], [-8.004, -1.308, 4.002], [-2.001, -2.857, 4.002], [-8.004, -5.714, 6.003], [-10.005, -10.119, 6.003], [-4.002, -5.714, 6.003], [-6.003, -10.119, 6.003], [-4.002, 0.0, 6.003], [-6.003, -4.406, 6.003], [0.0, 0.0, 6.003], [-2.001, -4.406, 6.003], [-8.017, -1.334, 7.956], [-3.99, -1.345, 7.976], [-4.008, -7.029, 7.978], [-7.998, -7.024, 7.986], [-9.996, -8.56, 7.991], [-6.012, -8.586, 8.042], [-6.01, -2.883, 8.051], [-1.993, -2.893, 8.044], [-3.991, -5.702, 9.943], [-8.04, -0.014, 9.912], [-3.959, -0.041, 9.954], [-8.023, -5.718, 9.97], [-9.998, -10.223, 9.895], [-6.019, -4.424, 10.087], [-1.987, -4.406, 10.092], [-6.011, -10.091, 10.097], [-3.966, -7.113, 11.836], [-3.983, -1.521, 11.837], [-8.068, -7.147, 11.9], [-8.036, -1.232, 11.874], [-10.028, -8.741, 11.893], [-6.117, -2.859, 12.125], [-5.997, -8.61, 12.228], [-1.886, -2.965, 12.245], [-3.414, -5.499, 13.697], [-3.599, -0.335, 14.024], [-8.63, -6.131, 14.176], [-9.934, -10.181, 14.31], [-0.384, -0.262, 14.306], [-6.413, -3.864, 14.772], [-5.772, -9.197, 14.978], [-1.093, -2.88, 15.173], [-4.741, -6.695, 16.045], [-8.676, -8.386, 16.112], [-5.014, -1.767, 16.155], [-3.514, -3.644, 17.804], [-7.569, -1.531, 18.078], [-7.57, -10.767, 18.194], [-3.068, -8.23, 17.839], [-7.333, -6.092, 18.056], [-6.259, -8.659, 19.645], [-9.883, -6.187, 19.469], [-6.059, -3.864, 19.425], [-2.209, -1.606, 19.46], [-10.241, -10.961, 19.656], [-8.836, -3.819, 21.656], [-4.854, -1.535, 21.615], [-4.722, -10.433, 21.533], [-8.704, -8.143, 21.414], [-4.864, -5.825, 21.552], [-3.421, -8.411, 22.995], [-7.451, -6.015, 23.026], [-3.477, -3.869, 23.105], [-7.394, -1.629, 23.075], [-7.768, -10.698, 23.118]]}}, {"contact_face": "(0001)", "contact_strains_percent": [6.5, 5.3], "area_angstrom2": 91.5, "formula": "Ga24In28P52Sb39", "electron_barrier_eV": 0.9, "hole_barrier_eV": 0.84, "interface_energy_J_per_m2": 0.47, "rough_electron_barriers_at_the_semiconductors_upper_and_lower_faces_from_the_field_in_its_middle_eV": [0.79, 1.0], "k_mesh": [4, 2, 1], "largest_force_eV_per_angstrom": 0.044, "relaxation_settled": true, "thickest_mixed_layer_angstrom": 0.0, "contact_atoms": 39, "contact_atoms_over_3.6_angstrom_from_the_semiconductors": 23, "structure_from_the_learned_potential": {"lattice_angstrom": [[-8.004, 0.0, 0.0], [-4.002, -11.427, 0.0], [0.326, 0.578, 40.91]], "species": ["Sb", "Sb", "Sb", "Sb", "Sb", "Sb", "Sb", "Sb", "Sb", "In", "In", "In", "In", "P", "P", "P", "P", "P", "P", "P", "P", "Ga", "Ga", "Ga", "Ga", "In", "In", "In", "In", "P", "P", "P", "P", "Ga", "P", "Ga", "P", "Ga", "P", "Ga", "P", "P", "In", "P", "In", "P", "In", "P", "In", "Ga", "P", "Ga", "P", "Ga", "P", "Ga", "P", "P", "In", "P", "In", "P", "In", "P", "In", "Ga", "P", "Ga", "P", "Ga", "P", "Ga", "P", "P", "In", "P", "In", "P", "In", "P", "In", "Ga", "P", "Ga", "P", "Ga", "P", "Ga", "P", "P", "P", "P", "P", "In", "In", "In", "In", "Ga", "Ga", "Ga", "Ga", "P", "P", "P", "P", "P", "P", "P", "P", "In", "In", "In", "In", "Sb", "Sb", "Sb", "Sb", "Sb", "Sb", "Sb", "Sb", "Sb", "Sb", "Sb", "Sb", "Sb", "Sb", "Sb", "Sb", "Sb", "Sb", "Sb", "Sb", "Sb", "Sb", "Sb", "Sb", "Sb", "Sb", "Sb", "Sb", "Sb", "Sb"], "cartesian_positions_angstrom": [[-5.94, -6.377, -15.472], [-6.204, -2.363, -15.15], [-9.32, -8.422, -14.995], [-6.523, -9.176, -14.916], [-1.957, -2.44, -14.94], [-4.072, -0.608, -14.284], [-8.048, -0.425, -14.104], [-8.449, -5.831, -14.021], [-4.038, -5.325, -13.61], [-5.787, -3.191, -12.202], [-9.988, -8.614, -12.185], [-6.092, -8.602, -12.163], [-1.908, -2.941, -12.061], [-4.045, -7.113, -11.827], [-3.954, -1.445, -11.833], [-8.036, -7.01, -11.788], [-7.808, -1.538, -11.808], [-5.981, -10.147, -10.114], [-10.005, -10.116, -10.108], [-2.024, -4.455, -10.015], [-5.987, -4.445, -9.977], [-4.007, 0.012, -9.988], [-7.968, -0.038, -9.988], [-4.02, -5.775, -9.871], [-8.0, -5.689, -9.868], [-5.996, -8.622, -8.057], [-9.991, -8.606, -8.046], [-2.013, -2.856, -8.031], [-5.996, -2.845, -8.02], [-4.002, -1.287, -7.996], [-8.006, -1.307, -7.984], [-7.992, -7.061, -7.955], [-3.994, -7.079, -7.932], [-8.004, -5.714, -6.003], [-10.005, -10.119, -6.003], [-4.002, -5.714, -6.003], [-6.003, -10.119, -6.003], [-4.002, 0.0, -6.003], [-6.003, -4.406, -6.003], [0.0, 0.0, -6.003], [-2.001, -4.406, -6.003], [-8.004, -7.021, -4.002], [-10.005, -8.57, -4.002], [-4.002, -7.021, -4.002], [-6.003, -8.57, -4.002], [-4.002, -1.308, -4.002], [-6.003, -2.857, -4.002], [-8.004, -1.308, -4.002], [-2.001, -2.857, -4.002], [-8.004, -5.714, -2.001], [-10.005, -10.119, -2.001], [-4.002, -5.714, -2.001], [-6.003, -10.119, -2.001], [-4.002, 0.0, -2.001], [-6.003, -4.406, -2.001], [0.0, 0.0, -2.001], [-2.001, -4.406, -2.001], [-8.004, -7.021, 0.0], [-10.005, -8.57, 0.0], [-4.002, -7.021, 0.0], [-6.003, -8.57, 0.0], [-4.002, -1.308, 0.0], [-6.003, -2.857, 0.0], [-8.004, -1.308, 0.0], [-2.001, -2.857, 0.0], [-8.004, -5.714, 2.001], [-10.005, -10.119, 2.001], [-4.002, -5.714, 2.001], [-6.003, -10.119, 2.001], [-4.002, 0.0, 2.001], [-6.003, -4.406, 2.001], [0.0, 0.0, 2.001], [-2.001, -4.406, 2.001], [-8.004, -7.021, 4.002], [-10.005, -8.57, 4.002], [-4.002, -7.021, 4.002], [-6.003, -8.57, 4.002], [-4.002, -1.308, 4.002], [-6.003, -2.857, 4.002], [-8.004, -1.308, 4.002], [-2.001, -2.857, 4.002], [-8.004, -5.714, 6.003], [-10.005, -10.119, 6.003], [-4.002, -5.714, 6.003], [-6.003, -10.119, 6.003], [-4.002, 0.0, 6.003], [-6.003, -4.406, 6.003], [0.0, 0.0, 6.003], [-2.001, -4.406, 6.003], [-8.008, -1.351, 7.931], [-4.006, -1.358, 7.938], [-8.005, -7.026, 7.98], [-4.007, -7.025, 8.0], [-10.004, -8.58, 8.038], [-6.011, -8.584, 8.041], [-2.003, -2.895, 8.042], [-6.01, -2.894, 8.045], [-8.011, -0.023, 9.855], [-4.007, -0.08, 9.899], [-8.007, -5.718, 9.954], [-4.017, -5.706, 9.978], [-6.02, -10.186, 10.031], [-10.0, -10.188, 10.024], [-2.002, -4.42, 10.084], [-6.018, -4.406, 10.098], [-8.002, -1.379, 11.754], [-8.008, -7.19, 11.781], [-3.998, -1.518, 11.798], [-4.02, -7.144, 11.834], [-10.025, -8.714, 12.118], [-6.008, -8.73, 12.148], [-1.933, -2.968, 12.191], [-6.064, -2.957, 12.221], [-8.003, -11.166, 13.571], [-4.046, -11.056, 13.57], [-8.017, -6.328, 14.212], [-4.012, -6.216, 14.24], [-1.466, -3.402, 14.959], [-10.049, -8.17, 15.013], [-6.543, -3.342, 15.015], [-5.989, -8.144, 15.073], [-6.061, -0.515, 15.424], [-1.984, -0.608, 15.447], [-7.96, -1.117, 18.154], [-7.91, -10.255, 18.022], [-3.928, -7.975, 18.062], [-7.966, -5.712, 18.024], [-3.958, -3.398, 17.982], [-5.312, -5.672, 19.431], [-1.338, -3.452, 19.438], [-5.187, -1.117, 19.477], [-5.294, -10.229, 19.488], [-9.266, -7.976, 19.467], [-6.594, -3.427, 21.624], [-2.675, -1.14, 21.639], [-10.572, -10.25, 21.647], [-6.606, -7.983, 21.666], [-2.658, -5.695, 21.646], [-3.937, -7.967, 23.086], [-7.98, -5.688, 23.02], [-3.997, -3.411, 23.103], [-7.916, -1.132, 23.022], [-7.956, -10.292, 23.067]]}, "structure_relaxed_in_r2scan": {"lattice_angstrom": [[-8.004, 0.0, 0.0], [-4.002, -11.427, 0.0], [0.416, 0.488, 40.874]], "species": ["Sb", "Sb", "Sb", "Sb", "Sb", "Sb", "Sb", "Sb", "Sb", "In", "In", "In", "In", "P", "P", "P", "P", "P", "P", "P", "P", "Ga", "Ga", "Ga", "Ga", "In", "In", "In", "In", "P", "P", "P", "P", "Ga", "P", "Ga", "P", "Ga", "P", "Ga", "P", "P", "In", "P", "In", "P", "In", "P", "In", "Ga", "P", "Ga", "P", "Ga", "P", "Ga", "P", "P", "In", "P", "In", "P", "In", "P", "In", "Ga", "P", "Ga", "P", "Ga", "P", "Ga", "P", "P", "In", "P", "In", "P", "In", "P", "In", "Ga", "P", "Ga", "P", "Ga", "P", "Ga", "P", "P", "P", "P", "P", "In", "In", "In", "In", "Ga", "Ga", "Ga", "Ga", "P", "P", "P", "P", "P", "P", "P", "P", "In", "In", "In", "In", "Sb", "Sb", "Sb", "Sb", "Sb", "Sb", "Sb", "Sb", "Sb", "Sb", "Sb", "Sb", "Sb", "Sb", "Sb", "Sb", "Sb", "Sb", "Sb", "Sb", "Sb", "Sb", "Sb", "Sb", "Sb", "Sb", "Sb", "Sb", "Sb", "Sb"], "cartesian_positions_angstrom": [[-5.984, -6.337, -15.448], [-6.222, -2.32, -15.187], [-9.33, -8.426, -14.963], [-6.52, -9.161, -14.903], [-1.93, -2.401, -14.951], [-4.08, -0.606, -14.324], [-8.033, -0.407, -14.097], [-8.467, -5.83, -13.977], [-3.995, -5.362, -13.628], [-5.765, -3.24, -12.255], [-9.994, -8.609, -12.159], [-6.084, -8.618, -12.151], [-1.913, -2.914, -12.057], [-4.045, -7.12, -11.83], [-3.974, -1.439, -11.864], [-8.03, -7.027, -11.766], [-7.79, -1.547, -11.819], [-5.986, -10.164, -10.109], [-10.013, -10.127, -10.097], [-2.022, -4.451, -10.023], [-5.985, -4.436, -9.993], [-4.016, 0.001, -9.996], [-7.972, -0.055, -9.989], [-4.021, -5.773, -9.881], [-7.995, -5.685, -9.867], [-5.997, -8.626, -8.061], [-9.993, -8.605, -8.049], [-2.012, -2.859, -8.036], [-5.992, -2.846, -8.024], [-4.0, -1.293, -7.994], [-8.007, -1.316, -7.979], [-7.992, -7.062, -7.954], [-3.997, -7.08, -7.934], [-8.004, -5.714, -6.003], [-10.005, -10.119, -6.003], [-4.002, -5.714, -6.003], [-6.003, -10.119, -6.003], [-4.002, 0.0, -6.003], [-6.003, -4.406, -6.003], [0.0, 0.0, -6.003], [-2.001, -4.406, -6.003], [-8.004, -7.021, -4.002], [-10.005, -8.57, -4.002], [-4.002, -7.021, -4.002], [-6.003, -8.57, -4.002], [-4.002, -1.308, -4.002], [-6.003, -2.857, -4.002], [-8.004, -1.308, -4.002], [-2.001, -2.857, -4.002], [-8.004, -5.714, -2.001], [-10.005, -10.119, -2.001], [-4.002, -5.714, -2.001], [-6.003, -10.119, -2.001], [-4.002, 0.0, -2.001], [-6.003, -4.406, -2.001], [0.0, 0.0, -2.001], [-2.001, -4.406, -2.001], [-8.004, -7.021, 0.0], [-10.005, -8.57, 0.0], [-4.002, -7.021, 0.0], [-6.003, -8.57, 0.0], [-4.002, -1.308, 0.0], [-6.003, -2.857, 0.0], [-8.004, -1.308, 0.0], [-2.001, -2.857, 0.0], [-8.004, -5.714, 2.001], [-10.005, -10.119, 2.001], [-4.002, -5.714, 2.001], [-6.003, -10.119, 2.001], [-4.002, 0.0, 2.001], [-6.003, -4.406, 2.001], [0.0, 0.0, 2.001], [-2.001, -4.406, 2.001], [-8.004, -7.021, 4.002], [-10.005, -8.57, 4.002], [-4.002, -7.021, 4.002], [-6.003, -8.57, 4.002], [-4.002, -1.308, 4.002], [-6.003, -2.857, 4.002], [-8.004, -1.308, 4.002], [-2.001, -2.857, 4.002], [-8.004, -5.714, 6.003], [-10.005, -10.119, 6.003], [-4.002, -5.714, 6.003], [-6.003, -10.119, 6.003], [-4.002, 0.0, 6.003], [-6.003, -4.406, 6.003], [0.0, 0.0, 6.003], [-2.001, -4.406, 6.003], [-8.008, -1.35, 7.939], [-4.005, -1.357, 7.941], [-8.005, -7.03, 7.978], [-4.006, -7.031, 7.993], [-10.002, -8.581, 8.039], [-6.011, -8.584, 8.04], [-2.002, -2.894, 8.042], [-6.008, -2.893, 8.043], [-8.011, -0.009, 9.864], [-4.005, -0.072, 9.904], [-8.006, -5.725, 9.954], [-4.014, -5.716, 9.97], [-6.021, -10.173, 10.038], [-9.997, -10.175, 10.034], [-2.001, -4.429, 10.076], [-6.016, -4.416, 10.086], [-8.012, -1.369, 11.762], [-8.005, -7.159, 11.816], [-4.007, -1.507, 11.806], [-4.018, -7.152, 11.83], [-10.012, -8.694, 12.124], [-6.015, -8.715, 12.153], [-1.942, -2.964, 12.17], [-6.073, -2.954, 12.191], [-8.002, -11.181, 13.592], [-4.049, -11.072, 13.605], [-8.018, -6.354, 14.283], [-4.005, -6.229, 14.233], [-1.488, -3.411, 14.942], [-10.072, -8.171, 15.05], [-6.554, -3.37, 14.972], [-5.962, -8.126, 15.093], [-6.065, -0.549, 15.444], [-1.994, -0.625, 15.476], [-7.963, -1.096, 18.149], [-7.915, -10.226, 18.03], [-3.93, -7.968, 18.052], [-7.969, -5.711, 18.011], [-3.966, -3.376, 17.983], [-5.315, -5.647, 19.407], [-1.347, -3.441, 19.428], [-5.182, -1.103, 19.482], [-5.302, -10.224, 19.476], [-9.265, -7.959, 19.482], [-6.575, -3.446, 21.64], [-2.681, -1.13, 21.649], [-10.566, -10.219, 21.687], [-6.608, -7.964, 21.69], [-2.623, -5.682, 21.658], [-3.924, -7.918, 23.104], [-7.959, -5.685, 23.055], [-3.991, -3.388, 23.111], [-7.906, -1.139, 23.036], [-7.955, -10.279, 23.077]]}}], "notes_on_the_results": {"notes": ["in cell 2 the thin contact has sheared, changed its structure or lost its order, as most atoms in its middle have left its crystal's sites, and the interface energy includes what that gained"]}, "run_times": ["structure search with the learned potential PET-MAD, 6 runs (142 to 190 atoms): 389 to 572 s each on 16 vCPUs (AMD EPYC, Intel Xeon).", "r²SCAN relaxation in our DFT code, 4 runs (142 to 176 atoms): 174 to 236 s each on 16 vCPUs (AMD EPYC, Intel Xeon).", "r²SCAN single point in our DFT code (142 atoms): 968 s on 16 vCPUs (Intel Xeon).", "r²SCAN single point in our DFT code (176 atoms): 168 s on 60 vCPUs (Intel Xeon).", "r²SCAN single point in our DFT code, 2 runs (143 atoms): 112 to 237 s each on 16 vCPUs (AMD EPYC, Intel Xeon)."]}